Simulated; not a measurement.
{"formula": "UHSe2", "space_group": "R3m", "property": "refractive index and optical absorption", "method": {"name": "r²SCAN+rVV10 by independent particles, moved to HSE06's gap, without excitons, local fields, phonons or spin–orbit coupling", "program": "dft", "known_error": "In our test on PbTe, whose gap spin–orbit coupling nearly closes, this method falsely made it a solar cell of 28% efficiency."}, "notes": ["Spin–orbit coupling, which is left out, splits a partly filled f shell, and may change the gap and this spectrum markedly.", "The onsets share the error of HSE06's gap. We have no test on such magnets, and in our tests on four magnetic dioxides of actinides HSE06 missed the measured gap by 0.3 eV on average.", "The remaining notes are on the crystal's structure and ground state.", "A partly filled 5f shell has several states in r²SCAN, and a calculation can end in one that is up to 0.1 eV per atom above the lowest, with another gap and another ranking of the magnetic orders.", "The ground state's moments on uranium are the spins alone, without the orbital moments that spin–orbit coupling brings. The real moments on uranium, and their order, may be quite different, or they may vanish.", "r²SCAN puts the filled 5f levels of uranium too high and the empty ones too low, so the real gap may be much wider than r²SCAN's.", "With spin–orbit coupling a gap in r²SCAN+rVV10 is usually too narrow, so it needn't be nearer the real one than the gap without.", "r²SCAN+rVV10 can choose the wrong magnetic order, or give one to a crystal that really has none."], "caution": "Some of these results are doubtful; see the notes after them.", "values": {"refractive_index_at_long_wavelengths": 3.16, "electronic_permittivity": 10.0, "refractive_index_at_589_nm": 3.1, "refractive_index_at_589_nm_by_polarisation": {"across c": 3.21, "along c": 3.13}, "birefringence_at_long_wavelengths": 0.561, "birefringence_at_589_nm": 0.074, "abbe_number": null, "onset_of_direct_absorption_at_1_per_μm_eV": 1.89, "onset_above_band_gap_eV": 0.07, "onset_of_direct_absorption_at_10_per_μm_eV": 1.89, "direct_absorption_at_589_nm_per_μm": 25, "efficiency_of_an_ideal_solar_cell_0.5_μm_thick_by_direct_absorption_percent": 24.0}, "structure": {"cell": {"a": 3.808, "c": 19.804}, "sites": [["U", "3a", 0, 0, 0], ["H", "3a", 0, 0, 0.3334], ["Se", "3a", 0, 0, 0.5773], ["Se", "3a", 0, 0, 0.7559]], "relaxed_in": "r²SCAN+rVV10", "starting_structure": "a calculated one from the Alexandria database"}, "ground_state": {"method": "r²SCAN+rVV10", "program": "dft", "energy_above_hull_meV_per_atom": 89, "magnetic_order": "antiferromagnetic", "kind_of_order_is_decided_in_this_method": false}, "notes_on_the_results": {"notes": ["Spin–orbit coupling takes much of r²SCAN+rVV10's gap, so this spectrum, which lacks it, may be far from the real one.", "Every transition is moved up by 1.39 eV, which makes the least direct gap 1.89 eV, as in HSE06. The band gap in HSE06 is 1.82 eV, and without phonons nothing is absorbed between the two.", "The transition across r²SCAN+rVV10's least direct gap is weak: its Kane energy 2|p|²/m is 0.08 eV, as a mean over polarisations (0.11 across c and 0.00 along c). The first transition at that point whose mean Kane energy is 1 eV or more lies 2.47 eV higher. But absorption is strong just above that gap, so the transition across the least direct gap doesn't describe the edge.", "Some polarisation reaches 1 per μm at 1.89 eV, and at 2.40 eV all of them do, a spread of 0.52 eV. By axis, it is first reached at 1.89 eV across c and 2.40 eV along c.", "Up to 9 eV, the mean ε₂, smoothed by 0.1 eV, has peaks of 10 at 2.0 eV, 13 at 3.6 eV and 10 at 8.4 eV.", "Light of 589 nm lies above the direct gap, so the index there is the real part of a complex one, which we haven't tested and which can change fast with the wavelength. The mean index doesn't rise from 656 nm to 486, where it is 5.26 and 3.56, so it has no Abbe number.", "Sunlight (AM1.5G) offers 19.1 mA/cm² above the band gap of 1.82 eV, of which a film 500 nm thick on a mirror, with no reflection at its front, absorbs 17.1 by direct transitions. With only the radiative loss of a perfect absorber with that gap, a film's efficiency would be 24.0%. That is as uncertain as the absorption near the edge.", "The shift exceeds the gap that it corrects, so the strength of the absorption near the edge is uncertain. Where that absorption is strong, the index is uncertain too, even at long wavelengths. In a magnet one shift for all transitions is crude, and those within an ion's own shell, which colour many such crystals, are missing. Local fields would lower the index and the absorption most for light polarised perpendicular to its layers. In our tests on four layered semiconductors, that index less the one within the layers was 0.2 to 0.6 too high, so a large birefringence may be half the real one, and a small one many times too small or of the wrong sign. With uranium, spin–orbit coupling could lower the edge by anything from almost nothing to about 1.2 eV, and no value from this spectrum is corrected for that. If p, d or f levels of uranium form a band edge, spin–orbit coupling mixes them, which can brighten a weak or forbidden transition, though not one that parity forbids, and can shrink the spread between polarisations. r²SCAN+rVV10 misplaces the f levels of uranium, so the transitions from or to them are unreliable.", "The remaining notes are on the crystal's structure and ground state.", "The magnetic order is undecided, since the lowest states are too close to rank with confidence."]}, "run_times": {"this_property": ["HSE06 single point with band energies, 2 runs (8 atoms, 49 k-points, bands at 5 k-points, spin-polarised): 1.9 to 9.7 min each on 16 vCPUs (AMD EPYC).", "PBEsol+U single point, 2 runs (8 atoms, 16 k-points, spin-polarised): 6 to 7 s each on 4 vCPUs (AMD EPYC).", "PBEsol+U search for the lowest filling of the orbitals (8 atoms, 16 k-points, spin-polarised, light settings): 74 s on 4 vCPUs (AMD EPYC).", "r²SCAN+rVV10 single point with independent-particle optics, 2 runs (8 atoms, 256 k-points, spin-polarised): 70 s (1 k-point for the optics, 35 empty bands) and 7.7 min (57 empty bands, k·p interpolation between the k-points) on 4 vCPUs (AMD EPYC).", "Together these used 3.8 vCPU-hours."]}}